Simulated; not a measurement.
{"formula": "GaAlAs2", "space_group": "I-42d", "property": "point defect", "of": {"defect": "Si on Al's site"}, "method": {"name": "r²SCAN supercell at one k-point, searched from several starting structures in PBEsol, corrected for its size, and set against HSE06's band edges", "program": "VASP 6.6.1, with our DFT code for the band edges and the permittivity, and pydefect 0.10.1 for the correction"}, "notes": ["Charges from +1 to −1 were calculated, in a supercell of 48 atoms whose images lie 10.6 Å apart. There, at one mean-value k-point, away from Γ, VASP relaxed twelve defect structures with PBEsol, and then, with r²SCAN, the best at each charge that the defect held. A relaxation stops, often at its first step in the second functional, once it is predicted to gain under 4 meV more in the first or 8 meV in the second, and that gain is counted. One that runs out of steps may have up to 50 meV left. The size correction (after Kumagai and Oba) uses a static permittivity of 11.7.", "The remaining notes are on the crystal's structure and ground state.", "The gap in r²SCAN is typically 20 to 30% too narrow, by our tests."], "caution": "Some of these results are doubtful; see the notes after them.", "values": {"host_band_gap_eV": 2.08, "stable_charges": [1, 0, -1], "transition_levels": [{"charges": "+1/0", "above_valence_band_eV": 1.9, "below_conduction_band_eV": 0.17, "kind": "probably a shallow donor"}, {"charges": "0/-1", "above_valence_band_eV": 2.03, "below_conduction_band_eV": 0.05}], "formation_energy_with_fermi_level_at_valence_band_top_eV": {"+1": -0.57, "0": 1.34, "-1": 3.37}, "formation_energy_with_fermi_level_in_mid_gap_eV": 0.47, "growth_for_these_energies": {"favours_the_defect": "most", "chemical_potentials_from_elements_at_0_K_eV": {"Si": 0.0, "Al": -1.0}, "in_equilibrium_with": ["solid AlAs from the Materials Project", "solid SiAs (structure by analogy)"]}, "unpaired_electrons": {"+1": 0, "0": 1, "-1": 0}}, "structure": {"cell": {"a": 5.672, "c": 11.349}, "sites": [["Ga", "4a", 0, 0, 0], ["Al", "4b", 0, 0, 0.5], ["As", "8d", 0.2501, 0.25, 0.125]], "relaxed_in": "r²SCAN", "starting_structure": "a calculated one from the Alexandria database"}, "ground_state": {"method": "r²SCAN", "program": "our DFT code", "energy_above_hull_meV_per_atom": 4, "magnetic_order": "none"}, "notes_on_the_results": {"notes": ["Aligned by the mean electrostatic potential, HSE06's valence-band top lies 0.20 eV below r²SCAN's, and its conduction-band bottom 0.09 eV above r²SCAN's, whose gap is 1.79 eV with the supercell's settings. Unless it is said below, a deep level stays put while those edges move, so its depth changes by that edge's shift.", "At a charge of 0 the electron has a wide orbital made of the band's own states, so that electron's energy is counted from the conduction-band bottom, and moves with it from r²SCAN to HSE06.", "At a charge of +1, it has 4 As at 2.40 Å, where Al had 4 As at 2.46 Å. At a charge of 0, with one unpaired electron and 37% of the atoms' spin on one Si and two Ga, it has 4 As at 2.40 Å, where Al had 4 As at 2.46 Å. At a charge of −1, it has 3 As at 2.40 Å and 1 Al at 2.83 Å, where Al had 4 As at 2.46 Å (of which 1 As is now 3.64 Å away), and lies 1.4 Å off the site.", "These energies put the crystal 4 meV per atom above its competing phases of other formulas, which is within the functional's error, so it is taken as level with them, which narrows the chemical potentials' range or fixes them.", "The following capture's numbers are only for information, and aren't settled, since a carrier has a wide orbital, which so small a cell confines. At a charge of 0 the defect can capture a hole from the valence-band top, which frees 1.90 eV. The atoms then move, by 1.0 amu^½ Å in mass-weighted distance, and give 0.07 eV to phonons, so the emission peaks at 1.83 eV. Of that relaxation, 0.03 eV is the correction for the cell's size, mostly for the ions' polarisation beyond it. The motion and its forces are only those within the cell. They relax too little within the cell for the phonons' energy to be told from noise, but by a classical estimate the band is 0.14 eV wide at half its height at 300 K. As it came, that energy is 28 meV, for a Huang–Rhys factor of 2.6, which is only for information. The two states' parabolas cross 11.8 eV up, which is the classical barrier to capture without light. Any error in HSE06's gap passes into these energies.", "With the Fermi level less than 0.57 eV above the valence-band top its energy is below zero, so it would form until it had pushed the Fermi level back.", "The level (+1/0) is probably shallow, since nearly all of its depth is the correction for the cell's size. The level (0/−1) lies so near the conduction-band bottom that the charge −1 may not be stable. The charge 0 is stable by only 0.06 eV, which is within this method's error, so it may not be stable at all. Only the nearest neighbours are listed, so longer bonds may be left out.", "Another form of this crystal is 1 meV per atom lower, so this one may be unstable to a distortion that this supercell can't hold."], "on_the_method": {"known_error": "Twenty donors' levels were 0.15 eV from measured ones on average, but the seven deeper than 0.1 eV were 0.4 off and the worst 1.4; formation energies were 0.5 eV off for Schottky and Frenkel pairs, nearly all in halides, and a like calculation of neutral oxygen vacancies was 0.8 eV off."}}, "run_times": {"this_property": ["Our DFT code, r²SCAN single point (8 atoms, 75 k-points): 6 s on 4 vCPUs (AMD EPYC).", "Our DFT code, HSE06 single point with band energies (8 atoms, 75 k-points, bands at 3 k-points): 44 s on 16 vCPUs (AMD EPYC).", "Our DFT code, r²SCAN single point with band energies (8 atoms, 5×5×5 k-mesh, bands at 4 k-points): 7 s on 4 vCPUs (AMD EPYC).", "Our DFT code, r²SCAN DFPT Γ-point phonons, permittivity and Born charges with their ground state (8 atoms, 75 k-points, 7×7×7 k-mesh for the density and further k-points of its own for the field's response): 45 s on 16 vCPUs (AMD EPYC).", "pydefect, finite-size charge corrections, 13 runs: 2 to 3 s each on 4 vCPUs (AMD EPYC), summing to 28 s.", "Its runs, timed or not, include those on the perfect crystal, and any on an element, but not those behind its hull of competing phases."]}}